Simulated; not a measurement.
{"formula": "PdO", "space_group": "P4_2/mmc", "property": "optical response and colour of a metal", "method": {"name": "r²SCAN", "program": "dft", "known_error": "In our tests on 21 metals, its reflectance near 633 nm missed the measured one by 4 percentage points in the median, but by 19 to 28 in copper, TiN and AuAl₂, and in an earlier test by 38 in VN."}, "notes": ["The spectrum is that of independent particles, without local fields or spin–orbit coupling. The free electrons' damping isn't calculated, but taken as 0.1 eV. The transitions between bands are smeared by 0.1 eV, and their lifetimes, which would smooth peaks and dips, are left out.", "A reflectance is a flat surface's at normal incidence, and the colour is that of its mirror reflection in daylight. They and ε are means over polarisations. The film is free-standing and has that mean ε, and the sunlight is AM1.5G. The sphere is far smaller than the wavelength, and a value for a range is a mean over photon energy. The dip is the lowest clear local minimum from 390 to 750 nm, and its place is only rough."], "caution": "Some of these results are doubtful; see the notes after them.", "structure": {"cell": {"a": 3.054, "c": 5.365}, "sites": [["Pd", "2c", 0, 0.5, 0], ["O", "2e", 0, 0, 0.25]], "relaxed_in": "r²SCAN", "starting_structure": "a measured one from the Crystallography Open Database"}, "values": {"unscreened_plasma_energy_of_free_electrons_eV": null, "polarisation_of_plasmon_and_onset": "none, as they are those of the mean ε", "lowest_plasmon_eV": null, "interband_onset_eV": null, "reflectance_percent": {"450 nm": 41, "550 nm": 40, "633 nm": 36, "650 nm": 39}, "permittivity_at_633_nm": {"ε1": 8.5, "ε2": 12}, "dip_in_reflectance": {"wavelength_nm": 610, "reflectance_percent": 35}, "interband_ε2": {"0.5 eV": 4.6, "0.75 eV": 1.6, "1 eV": 0.96, "1.25 eV": 0.92, "1.5 eV": 3.7, "2 eV": 11, "3 eV": 10, "5 eV": 3.2}, "colour_CIELAB": {"L*": 69, "a*": -3, "b*": -3, "C*": 4}, "sunlight_absorbed_by_an_opaque_piece_percent": 63, "daylight_through_a_10_nm_film_percent": 33, "width_of_hyperbolic_range_eV": 0.0, "absorption_of_a_small_sphere_in_water_um2_per_um3": {"400 to 700 nm": 13, "700 to 1350 nm": 1.6}, "mean_interband_ε2_from_800_to_2500_nm": 1.8}, "ground_state": {"method": "r²SCAN", "program": "dft", "energy_above_hull_meV_per_atom": 0, "magnetic_order": "none"}, "notes_on_the_results": {"notes": ["In this method it is a semimetal, whose few free carriers depend on how the Fermi level is smeared. Their plasma energy comes out about 1.4 eV (1.5 across c and 1.1 along c), which is too rough to count as a value, and the plasmon gets none either.", "Up to 8 eV, the mean ε₂ of the transitions between bands has local peaks of 17 at 1.8 eV, 7.7 at 5.4 eV and 7.3 at 6.7 eV. It is already over 1 at 0.3 eV, the lowest energy that is looked at, so no onset is given. But it falls under 1 higher up. Counting only energies below 5 eV, it stays there longest from 0.98 eV, and that stretch ends at 1.31 eV.", "At 633 nm, by axis, ε is 4.9 + 7.0i across c and 16 + 21i along c. Depending on the polarisation, it reflects 30% across c and 50% along c, a contrast of 20 points.", "Between 0.5 and 5 eV, a small sphere of it in water absorbs with its most prominent peak at 3.80 eV, where its cross-section for each volume is 54 μm² per μm³ and ε is −2.5 + 5.7i for the polarisation that absorbs most. The sphere's plasmon needs ε₁ near −3.5 and a small ε₂.", "From 3.17 eV to 4.31 eV, ε₁ is negative for one polarisation and positive for another, and that is the widest of several such stretches. But to count as hyperbolic it has to be larger in size than ε₂ in both, and no such range is 0.05 eV wide. Within that stretch it comes nearest at 4.12 eV, where ε is 2.2 + 2.6i across c and −1.8 + 4.3i along c.", "The remaining notes are on the crystal's structure and ground state.", "The ground state's bands, in r²SCAN, touch or overlap only slightly, and that functional can close a real gap."]}, "run_times": {"this_property": ["r²SCAN single point with independent-particle optics (4 atoms, 1,152 k-points, 27 empty bands): 99 s on 4 vCPUs (AMD EPYC)."]}}